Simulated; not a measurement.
{"material": "amorphous SiO₂/largely crystalline HfO₂ with an oxide layer of 50% Ge and 50% Y", "family": "dipole layers between amorphous silica and largely crystalline hafnia", "design": {"dopant": "Y", "codopant": "Ge", "share": 50}, "added_cations_1e14_per_cm2": {"Ge": 3.63, "Y": 3.63}, "method": "Learned potentials made this structure. NEP89 quenched the two films, and PET-MAD relaxed them, and then, with every mass set to 25 u, melted the middle of the stack at 5000 K, held it at 3200 K for 4.5 ps, cooled it to 1400 K in 9 ps and then to 100 K, and relaxed it. r²SCAN at 500 eV (PAW, Γ point, dipole correction) then relaxed it for up to 12 steps, towards 0.12 eV/Å. Atoms tagged 0 stayed where the potentials put them, and those tagged 2 moved as one body. The undoped stacks' and crystalline oxides' values were calculated beforehand in the DFT code, with the same PAW files. A threshold shift is the vacuum step of a blank, which is the same stack with a layer of HfO₂, less this stack's.", "check_against_measurements": "This method missed its check: for six elements, differences between mean shifts were 0.32 V off, where 0.25 was allowed and predicting no change gives 0.44. That supports a large change's direction, and not its size. The other quantities are unchecked. No measured shift was compared for Ge. Measured with Y alone, in other stacks: −0.14 V for 0.1 nm of its oxide, and −0.22 V for 0.7 nm (Zheng et al., IEEE Transactions on Electron Devices, 2022).", "limits": "There is no silicon channel, gate metal or fixed charge, and the layer was put at the interface by hand. The potentials have no explicit long-range electrostatics. PET-MAD's energies favour large dipoles more than r²SCAN's do, so it probably exaggerates differences between layers. The slab's free faces can set its gap. The melt's height is fixed by an assumed volume for each oxide, which the added thickness mostly repeats.", "note": "This is one small glass. Its step scatters from glass to glass by 0.6 to 1.2 V, depending on the layer, so only the mean of many is a prediction. A state's shares are as the DFT code divides it among the atoms, and another division would give other shares.", "zero_of_the_shifts": "The blank only adds HfO₂ to HfO₂, which should shift nothing, yet its vacuum step lies 0.26 ± 0.05 V from that of the stack with no layer, for an unknown cause. So the zero of these shifts is unsure by about that much, and those from the blank were mostly more negative than the measured ones. This layer's mean shift is negative from the blank and positive from the stack with no layer, so the calculation doesn't show which way it moves a threshold.", "threshold_shift_of_all_cells_V": {"mean": -0.162, "standard_error": 0.073, "cells": 127, "mean_from_the_stack_with_no_layer": 0.098}, "r2SCAN": {"vacuum_step_hafnia_less_silica_eV": -2.304, "slab_gap_eV": 3.593, "highest_filled_state_shares": {"O": 0.95, "Si": 0.01, "Hf": 0.0, "Ge": 0.02, "Y": 0.02}, "lowest_empty_state_shares": {"O": 0.54, "Si": 0.04, "Hf": 0.12, "Ge": 0.28, "Y": 0.02}, "threshold_shift_V": 0.409, "largest_force_left_eV_per_angstrom": 0.093, "dopants": {"Ge": {"effective_coordination_number": 3.94, "oxygen_bond_angstrom": 1.766, "share_of_its_oxygens_on_Si": 0.47, "share_of_its_oxygens_on_Hf": 0.27}, "Y": {"effective_coordination_number": 4.81, "oxygen_bond_angstrom": 2.235, "share_of_its_oxygens_on_Si": 0.24, "share_of_its_oxygens_on_Hf": 0.59}}, "Si_O_Si_bridges": 43, "oxygens_on_one_Si": 10, "O_O_bonds": 0}, "structure_from_the_learned_potentials": {"cell_angstrom": [10.5, 10.5, 29.0], "elements": "O O O O Si Si O Si Si Si Si O O Si O O O O Si O O O Si O O O Si Si O Si Si Si Si O O O O Si O O O Si O Si O O O O Si O O O O O O Si Si O Si O O O O O Si O O O O Si O O Hf O O O O O O O O O O O O O O Hf O Hf O Hf O O Hf O O O O O Hf Hf O Hf O O O O O Hf O Hf Hf Hf O Hf O Hf O Hf O O O O O O Hf Hf Hf O Hf O O O Hf Hf Hf O O O O Hf Hf O Ge O Ge O O Y O Y O Y O O Ge Ge Y O O O O O O O", "tags": "1110011010111111010010010010010001010111011110111000001101001110101001011121111211222112221122121211212122222221122212121212111222121121211211121111111111111111111111", "positions_angstrom": [[10.477, 4.388, 12.707], [2.684, 6.683, 12.436], [3.195, 2.847, 16.245], [1.158, 9.436, 7.16], [10.282, 9.322, 7.966], [7.161, 6.994, 12.083], [1.406, 10.421, 14.428], [3.871, 9.848, 6.474], [0.672, 3.163, 11.944], [7.702, 5.45, 6.426], [3.637, 0.302, 9.356], [3.714, 6.964, 10.141], [1.095, 6.388, 10.391], [7.604, 9.8, 12.419], [0.625, 9.688, 17.04], [8.705, 4.881, 14.579], [6.388, 6.367, 6.227], [0.431, 10.405, 11.979], [8.786, 3.986, 8.819], [4.925, 8.612, 6.304], [10.198, 4.584, 9.203], [4.45, 1.598, 8.796], [5.206, 7.167, 6.988], [8.007, 3.182, 10.036], [5.641, 7.363, 8.552], [8.546, 9.056, 5.386], [2.755, 9.492, 14.472], [4.771, 2.083, 7.283], [7.656, 3.997, 5.692], [1.167, 4.917, 9.738], [1.164, 9.407, 5.548], [3.706, 4.853, 7.883], [9.131, 0.048, 5.79], [4.857, 4.926, 9.058], [3.899, 6.18, 6.947], [8.452, 6.028, 12.21], [9.299, 10.493, 7.419], [9.5, 5.497, 13.318], [4.602, 1.689, 12.393], [2.04, 8.74, 10.88], [9.624, 7.906, 7.506], [1.112, 10.002, 10.586], [3.718, 9.973, 15.64], [8.342, 2.159, 11.301], [4.507, 10.225, 10.61], [0.422, 7.996, 5.14], [2.13, 0.608, 9.932], [6.155, 6.366, 10.998], [5.152, 6.383, 9.747], [3.931, 3.467, 7.051], [6.352, 2.299, 7.15], [4.395, 0.877, 6.24], [0.125, 0.099, 5.083], [2.744, 9.601, 5.29], [8.236, 9.287, 13.903], [0.613, 0.815, 13.318], [9.46, 7.758, 5.87], [8.12, 0.511, 11.446], [7.792, 2.586, 6.497], [8.871, 6.288, 5.65], [6.546, 7.17, 13.643], [7.43, 2.693, 12.509], [7.625, 8.443, 11.527], [8.246, 1.367, 5.507], [4.634, 0.07, 12.195], [8.867, 2.793, 7.708], [9.95, 2.309, 11.317], [2.251, 5.004, 8.581], [7.91, 5.144, 8.031], [2.377, 7.198, 10.962], [3.472, 9.816, 8.062], [10.47, 9.545, 9.538], [2.116, 2.589, 18.126], [2.338, 7.944, 14.769], [1.485, 9.56, 23.914], [7.263, 6.773, 16.089], [6.315, 4.266, 18.092], [0.019, 6.686, 13.821], [5.701, 6.087, 19.834], [6.728, 6.062, 23.917], [3.213, 9.626, 20.242], [3.44, 4.324, 18.36], [1.8, 7.81, 22.098], [9.543, 9.565, 23.865], [9.539, 6.069, 23.872], [8.784, 2.607, 19.95], [0.612, 2.344, 16.773], [5.58, 0.812, 23.486], [4.33, 4.319, 21.904], [8.172, 6.066, 22.395], [5.692, 9.636, 19.827], [4.467, 7.863, 19.73], [4.33, 0.812, 21.899], [7.055, 4.314, 22.101], [7.075, 6.227, 18.267], [7.054, 0.814, 22.101], [3.222, 6.06, 20.304], [4.286, 6.072, 23.862], [8.346, 6.096, 20.242], [0.368, 6.363, 19.557], [5.584, 4.314, 23.489], [4.601, 0.899, 19.79], [7.054, 7.814, 22.104], [4.794, 4.244, 19.807], [1.803, 0.812, 22.097], [9.582, 0.814, 21.911], [9.542, 2.564, 23.866], [6.729, 9.564, 23.917], [1.8, 4.316, 22.092], [2.918, 9.562, 22.381], [4.287, 9.565, 23.854], [9.788, 0.605, 19.824], [1.93, 9.737, 18.419], [0.337, 0.812, 23.492], [9.581, 4.316, 21.912], [5.579, 7.813, 23.49], [0.42, 9.312, 19.778], [0.338, 4.313, 23.493], [5.781, 7.845, 18.124], [0.335, 7.811, 23.496], [6.038, 0.985, 17.959], [1.484, 6.059, 23.915], [8.366, 9.566, 20.297], [1.484, 2.566, 23.908], [1.488, 2.141, 12.889], [1.036, 1.128, 19.118], [7.402, 2.524, 18.287], [2.92, 6.064, 22.384], [8.17, 9.564, 22.393], [4.287, 2.564, 23.853], [9.736, 4.541, 19.791], [6.728, 2.563, 23.913], [5.892, 2.523, 19.979], [8.608, 0.51, 18.202], [8.172, 2.563, 22.392], [9.555, 7.862, 19.844], [2.919, 2.565, 22.379], [3.279, 2.524, 20.21], [8.865, 4.849, 18.022], [9.582, 7.811, 21.911], [1.559, 5.157, 16.785], [2.079, 5.875, 18.633], [7.024, 9.525, 18.272], [4.329, 7.812, 21.901], [5.765, 2.814, 13.08], [4.47, 5.458, 15.935], [3.02, 4.566, 15.84], [2.838, 7.794, 18.376], [1.621, 3.779, 10.795], [9.93, 4.081, 16.236], [9.784, 1.267, 14.07], [4.739, 1.222, 16.13], [5.438, 4.496, 13.034], [6.305, 5.007, 14.915], [6.054, 10.102, 12.824], [5.863, 2.579, 14.839], [7.234, 8.225, 15.027], [1.778, 6.551, 13.89], [9.811, 0.674, 16.14], [6.911, 9.528, 16.177], [3.485, 9.79, 13.026], [3.369, 0.825, 18.094], [0.981, 3.962, 19.15], [8.36, 2.57, 16.586], [2.158, 4.897, 14.336], [8.37, 7.916, 18.256]]}, "structure_after_r2SCAN": {"cell_angstrom": [10.5, 10.5, 29.0], "elements": "O O O O Si Si O Si Si Si Si O O Si O O O O Si O O O Si O O O Si Si O Si Si Si Si O O O O Si O O O Si O Si O O O O Si O O O O O O Si Si O Si O O O O O Si O O O O Si O O Hf O O O O O O O O O O O O O O Hf O Hf O Hf O O Hf O O O O O Hf Hf O Hf O O O O O Hf O Hf Hf Hf O Hf O Hf O Hf O O O O O O Hf Hf Hf O Hf O O O Hf Hf Hf O O O O Hf Hf O Ge O Ge O O Y O Y O Y O O Ge Ge Y O O O O O O O", "tags": "1110011010111111010010010010010001010111011110111000001101001110101001011121111211222112221122121211212122222221122212121212111222121121211211121111111111111111111111", "positions_angstrom": [[10.511, 4.675, 12.766], [2.694, 6.859, 12.442], [3.274, 3.408, 16.376], [1.158, 9.436, 7.16], [10.282, 9.322, 7.966], [7.135, 7.212, 12.053], [1.379, 10.653, 14.444], [3.871, 9.848, 6.474], [0.65, 3.395, 12.029], [7.702, 5.45, 6.426], [3.604, 0.332, 9.344], [3.707, 7.041, 10.141], [1.104, 6.482, 10.357], [7.564, 10.008, 12.371], [0.707, 10.357, 17.137], [8.735, 5.294, 14.585], [6.388, 6.367, 6.227], [0.439, 10.595, 11.96], [8.786, 3.986, 8.819], [4.925, 8.612, 6.304], [10.198, 4.599, 9.213], [4.45, 1.598, 8.796], [5.206, 7.167, 6.988], [7.968, 3.266, 10.039], [5.641, 7.363, 8.552], [8.546, 9.056, 5.386], [2.769, 9.81, 14.541], [4.771, 2.083, 7.283], [7.656, 3.997, 5.692], [1.161, 4.993, 9.731], [1.164, 9.407, 5.548], [3.706, 4.853, 7.883], [9.131, 0.048, 5.79], [4.83, 4.957, 9.094], [3.899, 6.18, 6.947], [8.492, 6.325, 12.17], [9.299, 10.493, 7.419], [9.534, 5.832, 13.294], [4.6, 1.949, 12.401], [2.026, 8.853, 10.908], [9.624, 7.906, 7.506], [1.084, 10.098, 10.571], [3.664, 10.379, 15.734], [8.312, 2.343, 11.35], [4.446, 10.368, 10.667], [0.422, 7.996, 5.14], [2.086, 0.678, 9.859], [6.156, 6.489, 11.002], [5.136, 6.425, 9.761], [3.931, 3.467, 7.051], [6.352, 2.299, 7.15], [4.395, 0.877, 6.24], [0.125, 0.099, 5.083], [2.744, 9.601, 5.29], [8.248, 9.505, 13.812], [0.568, 0.994, 13.314], [9.46, 7.758, 5.87], [8.114, 0.707, 11.424], [7.792, 2.586, 6.497], [8.871, 6.288, 5.65], [6.574, 7.413, 13.64], [7.406, 2.892, 12.553], [7.508, 8.67, 11.457], [8.246, 1.367, 5.507], [4.618, 0.324, 12.215], [8.867, 2.793, 7.708], [9.906, 2.56, 11.435], [2.251, 5.004, 8.581], [7.91, 5.144, 8.031], [2.37, 7.307, 10.946], [3.472, 9.816, 8.062], [10.452, 9.57, 9.546], [2.21, 3.226, 18.233], [2.408, 8.24, 14.81], [1.635, 10.215, 23.968], [7.32, 7.197, 16.119], [6.425, 4.862, 18.157], [0.048, 7.028, 13.803], [5.827, 6.716, 19.871], [6.878, 6.716, 23.97], [3.344, 10.272, 20.309], [3.559, 4.975, 18.42], [1.95, 8.464, 22.151], [9.693, 10.22, 23.918], [9.689, 6.724, 23.925], [8.885, 3.248, 19.962], [0.687, 3.031, 16.859], [5.73, 1.467, 23.539], [4.48, 4.974, 21.958], [8.322, 6.72, 22.448], [5.816, 10.257, 19.805], [4.59, 8.488, 19.765], [4.48, 1.467, 21.952], [7.206, 4.969, 22.155], [7.174, 6.825, 18.265], [7.205, 1.468, 22.154], [3.361, 6.704, 20.36], [4.436, 6.727, 23.916], [8.467, 6.744, 20.314], [0.461, 7.025, 19.601], [5.734, 4.968, 23.542], [4.71, 1.505, 19.833], [7.204, 8.469, 22.157], [4.929, 4.868, 19.843], [1.953, 1.467, 22.15], [9.732, 1.468, 21.964], [9.692, 3.218, 23.919], [6.879, 10.219, 23.97], [1.95, 4.971, 22.145], [3.068, 10.216, 22.434], [4.437, 10.219, 23.907], [9.866, 1.239, 19.864], [2.021, 10.364, 18.496], [0.487, 1.466, 23.545], [9.731, 4.971, 21.965], [5.73, 8.468, 23.543], [0.509, 9.95, 19.834], [0.488, 4.967, 23.546], [5.851, 8.437, 18.129], [0.485, 8.465, 23.549], [6.107, 1.571, 17.91], [1.634, 6.713, 23.969], [8.487, 10.209, 20.365], [1.635, 3.22, 23.962], [1.442, 2.349, 12.966], [1.129, 1.773, 19.212], [7.475, 3.085, 18.302], [3.07, 6.718, 22.437], [8.32, 10.218, 22.446], [4.437, 3.219, 23.906], [9.829, 5.196, 19.828], [6.879, 3.218, 23.966], [6.006, 3.108, 20.003], [8.676, 1.123, 18.225], [8.322, 3.218, 22.445], [9.629, 8.507, 19.891], [3.069, 3.22, 22.432], [3.404, 3.163, 20.255], [8.991, 5.554, 18.06], [9.732, 8.465, 21.964], [1.689, 5.816, 16.879], [2.18, 6.524, 18.718], [7.083, 10.109, 18.176], [4.479, 8.467, 21.954], [5.746, 3.104, 13.085], [4.572, 5.953, 15.884], [3.098, 5.113, 15.928], [2.94, 8.44, 18.456], [1.616, 3.924, 10.858], [10.049, 4.783, 16.286], [9.74, 1.436, 14.079], [4.685, 1.674, 16.151], [5.466, 4.793, 13.043], [6.381, 5.325, 14.911], [6.043, 10.357, 12.832], [5.855, 2.928, 14.856], [7.249, 8.584, 14.989], [1.801, 6.889, 13.899], [9.937, 1.335, 16.206], [6.951, 9.937, 16.116], [3.494, 10.074, 13.1], [3.448, 1.428, 18.164], [1.101, 4.628, 19.25], [8.459, 3.256, 16.631], [2.101, 5.253, 14.475], [8.453, 8.538, 18.281]]}, "run_times": ["melt and quench of 2 cells with the learned potential PET-MAD, 64 runs (166 atoms): 2,985 to 5,822 s each on 4 vCPUs (AMD EPYC, Intel Xeon).", "r²SCAN relaxation, 128 runs (166 atoms): 103 to 894 s each on 16 vCPUs (AMD EPYC, Intel Xeon).", "HSE06 single point, 4 runs (166 atoms): 470 to 863 s each on 16 vCPUs (AMD EPYC, Intel Xeon)."]}